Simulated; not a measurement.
{"formula": "TiCo4Ir", "space_group": "F-43m", "property": "electric field gradients and quadrupole couplings", "method": {"name": "r²SCAN", "program": "dft", "known_error": "In our tests on 74 crystals, none a known magnet or with a U, 83 quadrupole couplings lay typically 10% from the measured ones, but small ones can be far off, and in four salts with nearly degenerate d orbitals Fe's Mössbauer splittings were mostly 1.6 to 3 times too large."}, "notes": ["The gradients are for atoms at rest. Vzz is the tensor's principal value of largest size. A coupling is the size of eQVzz/h, for the isotope's tabulated quadrupole moment Q (Stone, IAEA, INDC(NDS)-0833, 2021).", "Spin–orbit coupling is left out, which can move the gradients at and beside Ir. In our tests it moved some heavy elements' by next to nothing, and Bi's in Bi₂Se₃ by over half.", "The gradients are those of the magnetic state, whose order, uneven filling of the orbitals or slight distortion can give a site a gradient or an asymmetry that the structure's symmetry forbids. Where it makes a site's atoms differ, the largest is given. An NQR line leaves out the hyperfine field of that order, which would split it.", "The remaining notes are on the crystal's structure and ground state.", "r²SCAN puts the magnetic metals Cr, Fe and Co too low in energy beside many of their compounds, so one that has been made can seem unstable, most of all where that element is among its competing phases.", "r²SCAN can give a metal moments that are too large, or that the real one lacks, and can choose the wrong order."], "values": {"sites": {"Ti": {"Vzz_1e21_V_per_m2": 0.0}, "Co": {"Vzz_1e21_V_per_m2": -4.74, "asymmetry": 0.0, "Vzz_axis": "along ⟨111⟩", "isotope": "59Co", "quadrupole_coupling_size_MHz": 48.1, "highest_NQR_line_MHz": 10.3}, "Ir": {"Vzz_1e21_V_per_m2": 0.0}}}, "structure": {"cell": {"a": 6.624}, "sites": [["Ti", "4a", 0, 0, 0], ["Co", "16e", 0.6251, 0.6251, 0.6251], ["Ir", "4c", 0.25, 0.25, 0.25]], "relaxed_in": "r²SCAN", "starting_structure": "a calculated one from the Alexandria database"}, "ground_state": {"method": "r²SCAN", "program": "dft", "energy_above_hull_meV_per_atom": 73, "magnetic_order": "ferrimagnetic"}, "notes_on_the_results": {"notes": ["Among the atoms of Co, Vzz lies along 4 different directions.", "By Löwdin's projections, Co's d orbitals hold 7.73 electrons, and dxy + dx²−y² − (dxz + dyz)/2 − dz² is −0.05, with z along the axis of Vzz. These counts move charge from anions to cations, so they compare only between sites with like neighbours, and to about 0.03 electron. A positive imbalance makes Vzz more positive, but uneven p orbitals, which aren't counted, often outweigh it."]}, "run_times": {"this_property": ["r²SCAN single point with electric field gradients (6 atoms, 5,488 k-points, spin-polarised): 36 s on 16 vCPUs (AMD EPYC).", "r²SCAN single point with electric field gradients (6 atoms, 14×14×14 k-mesh, spin-polarised): 75 s on 4 vCPUs (AMD EPYC).", "r²SCAN single point (6 atoms, 11×11×11 k-mesh, spin-polarised): 46 s on 4 vCPUs (AMD EPYC).", "Together these used 18 vCPU-minutes."]}}